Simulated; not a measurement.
{"series": "Films of Ta-terminated rock-salt TaN(111) between two crystals of Al3Sc(111)", "what_changes": "the film's thickness", "about": "These values are gathered from the members' own records, and the series may have further members that aren't given here. A pair of members is compared in the methods that have both. The methods disagree on it if two put it in opposite orders, each by more than any stated margin, and it's otherwise too close to tell if one is within that margin. Signs are counted likewise. A percentage is null where the mean size is within the margin. Agreement between methods doesn't show that they're right.", "quantities": [{"quantity": "the specific resistance at 300 K, in fΩ m²", "methods_and_checks": ["Landauer transmission at zero bias between perfect leads, by plane-wave DFT, with every method on one structure. The value is 1/G − (1/G₁ + 1/G₂)/2, where G₁ and G₂ are the ballistic conductances of the two leads alone. This method missed its lab check. On sharp joins of 27 pairs of elemental metals, the main method differed from the resistances measured in cold, mostly sputtered multilayers by a factor of 1.8 on average, with 16 too high, and several off by over threefold. A magnet counted by a quarter of the sum of its two spins' resistances. Without the 4 pairs that mix most in those samples the mean factor was 1.6. Where two pairs' measurements differ by over 75%, it ordered them rightly 83% of the time. Through a layer of h-BN it was many orders of magnitude under the one measurement, whose transferred sheet may not have been in clean contact. We found no usable measurement for a conducting liner, a residue or a compound's join."], "members": [{"member": "3 atomic planes of Ta-terminated rock-salt TaN(111)", "note": "4:13:4 cells of Al3Sc:TaN:Al3Sc, with their closest rows of metal atoms 14° apart and strains of up to 2.1%. Other forms, in r²SCAN: 2.17 (0.01 J/m² higher). These values are for the TaN's ideal Ta face. The lowest form that we found with N moved out from beneath such a face (2 N at the lower face and 1 N at the upper face, where each plane has 13 sites) is 0.19 J/m² lower in r²SCAN (3% of the two interfaces' summed works). Its resistance in fΩ m² is 2.7 in r²SCAN, 2.67 in PBEsol and 2.74 in LAK.", "r²SCAN": 2.43, "PBEsol": 2.36, "LAK": 2.45}, {"member": "7 atomic planes of Ta-terminated rock-salt TaN(111)", "note": "4:13:4 cells of Al3Sc:TaN:Al3Sc, with their closest rows of metal atoms 14° apart and strains of up to 2.1%. Other forms, in r²SCAN: 3.51 (0.01 J/m² higher). These values are for the TaN's ideal Ta face. The lowest form that we found with N moved out from beneath such a face (6 N at the lower face and 5 N at the upper face, where each plane has 13 sites) is 1.29 J/m² lower in r²SCAN (18% of the two interfaces' summed works). Its resistance in fΩ m² is 4.12 in r²SCAN, 4.04 in PBEsol and 4.09 in LAK.", "r²SCAN": 3.77, "PBEsol": 3.73, "LAK": 3.71}, {"member": "11 atomic planes of Ta-terminated rock-salt TaN(111)", "note": "4:13:4 cells of Al3Sc:TaN:Al3Sc, with their closest rows of metal atoms 14° apart and strains of up to 2.1%. Other forms, in r²SCAN: 4.09 (0.01 J/m² higher). These values are for the TaN's ideal Ta face. The lowest form that we found with N moved out from beneath such a face (4 N at the lower face and 6 N at the upper face, where each plane has 13 sites) is 1.14 J/m² lower in r²SCAN (16% of the two interfaces' summed works). Its resistance in fΩ m² is 5.15 in r²SCAN, 4.66 in PBEsol and 5.45 in LAK.", "r²SCAN": 4.42, "PBEsol": 4.2, "LAK": 4.46}], "agreement": {"margin": 0.02, "all methods": {"on_each_member's_sign": {"agree": 3, "disagree": 0}, "on_each_pair's_order": {"agree": 3, "disagree": 0}}, "PBEsol against r²SCAN": {"on_each_member's_sign": {"agree": 3, "disagree": 0}, "on_each_pair's_order": {"agree": 3, "disagree": 0}, "mean_difference": -0.11, "mean_absolute_difference_as_percent_of_the_mean_size": 3.1, "mean_absolute_difference_in_changes_between_members_as_percent_of_their_mean_size": 9.0}, "LAK against r²SCAN": {"on_each_member's_sign": {"agree": 3, "disagree": 0}, "on_each_pair's_order": {"agree": 3, "disagree": 0}, "mean_difference": 0.0, "mean_absolute_difference_as_percent_of_the_mean_size": 1.1, "mean_absolute_difference_in_changes_between_members_as_percent_of_their_mean_size": 5.0}}}, {"quantity": "the work of adhesion (the least, where several interfaces were parted), in J/m²", "methods_and_checks": ["Plane-wave DFT, at 0 K, with the other methods as single points. Works of adhesion missed our lab check, on 12 similar pairs, nearly all with Cu. Clean cells at 0 K differed from the measurements, most of which were made hot, by 99% of their size on average (10 too high)."], "members": [{"member": "3 atomic planes of Ta-terminated rock-salt TaN(111)", "note": "4:13:4 cells of Al3Sc:TaN:Al3Sc, with their closest rows of metal atoms 14° apart and strains of up to 2.1%. These values are for the TaN's ideal Ta face. The lowest form that we found with N moved out from beneath such a face (2 N at the lower face and 1 N at the upper face, where each plane has 13 sites) is 0.19 J/m² lower in r²SCAN (3% of the two interfaces' summed works). Parting that form where it has such N takes 3.14 and 3.35 J/m² in r²SCAN, counted to bare TaN that keeps the moved N, and not to the ideal bare face, which mostly lies higher.", "r²SCAN": 3.53, "PBEsol": 3.65, "RPBE": 3.02}, {"member": "7 atomic planes of Ta-terminated rock-salt TaN(111)", "note": "4:13:4 cells of Al3Sc:TaN:Al3Sc, with their closest rows of metal atoms 14° apart and strains of up to 2.1%. These values are for the TaN's ideal Ta face. The lowest form that we found with N moved out from beneath such a face (6 N at the lower face and 5 N at the upper face, where each plane has 13 sites) is 1.29 J/m² lower in r²SCAN (18% of the two interfaces' summed works). Parting that form where it has such N takes 2.54 and 2.71 J/m² in r²SCAN, counted to bare TaN that keeps the moved N, and not to the ideal bare face, which mostly lies higher.", "r²SCAN": 3.56, "PBEsol": 3.72, "RPBE": 3.07}, {"member": "11 atomic planes of Ta-terminated rock-salt TaN(111)", "note": "4:13:4 cells of Al3Sc:TaN:Al3Sc, with their closest rows of metal atoms 14° apart and strains of up to 2.1%. These values are for the TaN's ideal Ta face. The lowest form that we found with N moved out from beneath such a face (4 N at the lower face and 6 N at the upper face, where each plane has 13 sites) is 1.14 J/m² lower in r²SCAN (16% of the two interfaces' summed works). Parting that form where it has such N takes 2.71 and 2.58 J/m² in r²SCAN, counted to bare TaN that keeps the moved N, and not to the ideal bare face, which mostly lies higher.", "r²SCAN": 3.61, "PBEsol": 3.76, "RPBE": 3.1}], "agreement": {"margin": 0.05, "all methods": {"on_each_member's_sign": {"agree": 3, "disagree": 0}, "on_each_pair's_order": {"agree": 1, "disagree": 0, "too_close_to_tell": 2}}, "PBEsol against r²SCAN": {"on_each_member's_sign": {"agree": 3, "disagree": 0}, "on_each_pair's_order": {"agree": 1, "disagree": 0, "too_close_to_tell": 2}, "mean_difference": 0.143, "mean_absolute_difference_as_percent_of_the_mean_size": 4.0, "mean_absolute_difference_in_changes_between_members_as_percent_of_their_mean_size": 50.0}, "RPBE against r²SCAN": {"on_each_member's_sign": {"agree": 3, "disagree": 0}, "on_each_pair's_order": {"agree": 1, "disagree": 0, "too_close_to_tell": 2}, "mean_difference": -0.503, "mean_absolute_difference_as_percent_of_the_mean_size": 14.1, "mean_absolute_difference_in_changes_between_members_as_percent_of_their_mean_size": 25.0}}}]}